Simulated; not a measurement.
{"formula": "Y2PdO4", "space_group": "Pbca", "property": "lattice thermal conductivity", "of": {"temperature_K": 300}, "method": {"name": "the phonons' Boltzmann equation with three-phonon, four-phonon and isotope scattering, and wave-like tunnelling between branches, on forces from r²SCAN", "program": "The DFT code, phono3py 4.13 and FourPhonon 1.3, with our own scripts for the force constants", "known_error": "In our test of r²SCAN near 300 K on 44 crystals that are bonded in three dimensions, it lay typically 13% above single crystals' measured values and 50% above polycrystals', and one in ten was off by a factor of 2."}, "notes": ["The crystal is taken as perfectly ordered, and any mixing of its elements on one kind of site, as in a solid solution, would usually lower the conductivity, and greatly if their masses differ widely.", "The conductivity is a mean over directions, for the perfect lattice as it is at 0 K, whether or not that survives to this temperature.", "The force constants were fitted to the forces in 50 randomly displaced supercells, with Born charges found by perturbation theory with r²SCAN.", "The strongest bonds set the cubic forces' share, which says little of a loosely held atom.", "The carriers' medians are weighted by the heat that each mode carries, and that of the free path needn't be the product of the other two. These medians follow whichever modes still carry the heat, so more scattering can raise them.", "The carriers' speed along a direction is only its part that way, and the figures that name no direction are of the mean.", "Branches are counted from the lowest at each wavevector.", "The phonons' mesh has 243 wavevectors, and a listed mode's share of the heat is that of all its equivalent wavevectors together. The modes nearest Γ also stand for the longer waves that the mesh misses, so their shares, and those of the lowest frequencies, depend on the mesh.", "Tunnelling between branches is in the conductivity, and is left out of the shares of the heat and of the medians.", "An element's sites are numbered in the order in which the structure lists them.", "Wavevectors q are in the reciprocal axes of the conventional cell."], "caution": "The crystal's structure or ground state is in some doubt; see the notes after the results.", "structure": {"cell": {"a": 5.54, "b": 5.563, "c": 11.919}, "sites": [["Y", "8c", 0.0089, 0.0382, 0.3416], ["Pd", "4a", 0, 0, 0], ["O", "8c", 0.1801, 0.6809, 0.9902], ["O", "8c", 0.2421, 0.211, 0.7439]], "relaxed_in": "r²SCAN", "starting_structure": "a calculated one from the Open Quantum Materials Database"}, "values": {"conductivity_W_per_m_K": 8.4, "conductivity_by_axis_W_per_m_K": {"a": 9.0, "b": 11, "c": 5.1}, "isotopically_pure_conductivity_W_per_m_K": 8.5, "conductivity_in_100_nm_grains_W_per_m_K": 6.3, "conductivity_by_axis_within_one_100_nm_grain_W_per_m_K": {"a": 6.9, "b": 8.3, "c": 3.7}, "frequency_below_which_heat_is_carried_in_100_nm_grains_cm-1": {"50%": 95, "90%": 274}, "percent_of_heat_by_the_lowest_three_branches_in_100_nm_grains": 35, "lattice_thermal_diffusivity_mm2_per_s": 3.3, "isochoric_heat_capacity_MJ_per_m3_K": 2.53, "heat_carriers": {"median_free_path_nm": 22, "median_speed_km_per_s": 3.0, "median_lifetime_ps": 6.9, "percent_of_heat_capacity_that_carries_half_the_heat": 2.2}, "heat_carriers_along_the_best_direction": {"median_speed_km_per_s": 2.4, "median_lifetime_ps": 6.9, "percent_of_heat_capacity_that_carries_half_the_heat": 1.6}, "heat_carriers_along_the_worst_direction": {"median_speed_km_per_s": 2.7, "median_lifetime_ps": 8.9, "percent_of_heat_capacity_that_carries_half_the_heat": 0.53}, "frequency_below_which_heat_is_carried_cm-1": {"50%": 74, "90%": 215}, "percent_of_heat_by_frequency_cm-1": {"0 to 50": 22, "50 to 100": 42, "100 to 150": 15, "150 to 200": 9, "200 to 250": 3, "250 to 300": 1, "300 to 350": 0, "350 to 400": 2, "400 to 450": 2, "over 450": 3}, "percent_of_heat_by_branch": {"1": 14, "2": 12, "3": 16, "4": 7, "5": 12, "6": 5, "7 to 84": 35}, "modes_that_carry_the_most_heat": [{"branch": 3, "at": "q = (0, 1/9, 1/3)", "equivalent_wavevectors": 4, "frequency_cm-1": 42, "speed_km_per_s": 4.0, "lifetime_ps": 40, "percent_of_heat": 2.8}, {"branch": 3, "at": "q = (1/9, 0, 1/3)", "equivalent_wavevectors": 4, "frequency_cm-1": 43, "speed_km_per_s": 3.9, "lifetime_ps": 37, "percent_of_heat": 2.5}, {"branch": 1, "at": "q = (1/9, 1/9, 1/3)", "equivalent_wavevectors": 8, "frequency_cm-1": 39, "speed_km_per_s": 3.6, "lifetime_ps": 23, "percent_of_heat": 2.2}, {"branch": 5, "at": "q = (0, 0, 1/3)", "equivalent_wavevectors": 2, "frequency_cm-1": 55, "speed_km_per_s": 5.0, "lifetime_ps": 24, "percent_of_heat": 1.8}, {"branch": 5, "at": "q = (0, 1/9, 1/3)", "equivalent_wavevectors": 4, "frequency_cm-1": 63, "speed_km_per_s": 4.9, "lifetime_ps": 16, "percent_of_heat": 1.7}, {"branch": 5, "at": "q = (1/9, 0, 1/3)", "equivalent_wavevectors": 4, "frequency_cm-1": 61, "speed_km_per_s": 4.6, "lifetime_ps": 16, "percent_of_heat": 1.5}, {"branch": 5, "at": "q = (1/9, 1/9, 1/3)", "equivalent_wavevectors": 8, "frequency_cm-1": 71, "speed_km_per_s": 4.7, "lifetime_ps": 8.8, "percent_of_heat": 1.4}, {"branch": 2, "at": "q = (0, 1/9, 0)", "equivalent_wavevectors": 2, "frequency_cm-1": 21, "speed_km_per_s": 3.1, "lifetime_ps": 80, "percent_of_heat": 1.4}], "heat_capacity_weighted_anharmonic_linewidth_percent_of_frequency": 1.9, "cubic_forces_at_classical_thermal_displacements_percent_of_harmonic": 16, "four_phonon_percent_of_heat_carrying_phonons_scattering": 8, "tunnelling_percent_of_conductivity": 6}, "ground_state": {"method": "r²SCAN", "program": "dft", "energy_above_hull_meV_per_atom": 16, "magnetic_order": "none"}, "notes_on_the_results": {"notes": ["The conductivity would be 9% higher without four-phonon scattering, and 3% lower in the relaxation-time approximation.", "Our own correction for the longest sound waves, which phono3py's mesh samples poorly, gives 9% of the conductivity.", "The grains' walls are taken to scatter every phonon. The conductivity in grains includes 0.49 W/(m K) of tunnelling, which was calculated again with the walls' scattering added to the modes' widths. The values by axis within one grain include tunnelling.", "Tunnelling isn't calculated again for the mean values without four-phonon scattering and with one isotope of each element, but is held at 0.49 W/(m K).", "By the fitted force constants, the lowest optical mode at Γ is 27 cm⁻¹, moving the atoms mostly along b, with 80% of its kinetic energy on Y and 20% on O (16% on O2); and the lowest mode of the waves that double the cell, at q = (0, 0, 1/2), is 19 cm⁻¹, moving the atoms mostly along a, with 57% of its kinetic energy on Y, 24% on Pd and 19% on O (11% on O2). Under 40 cm⁻¹ the fit can be off by tens of cm⁻¹, and can hide a weak instability. A mode can be low because its atoms are heavy, so these shares needn't show which atom is held most loosely.", "A separate calculation of its harmonic spectrum, by frozen waves, found no imaginary mode at its own wavevectors.", "The remaining notes are on the crystal's structure and ground state.", "In our tests on compounds of Rh, Ir, Pd, Pt or Au with oxygen or a halogen, so narrow a gap in r²SCAN was typically 45 to 65% narrower than HSE06's, which may itself be too wide."]}, "run_times": {"this_property": ["Drawing of randomly displaced supercells: 2 s on 4 vCPUs (AMD EPYC).", "r²SCAN single point, 54 runs: from 21 s (112 atoms, 6 k-points) to 3.6 min (140 atoms, 10 k-points) on 16 vCPUs, summing to 50 min.", "r²SCAN DFPT permittivity and Born charges with their ground state (28 atoms, 100 k-points, further k-points of its own for the field's response): 3.3 min on 16 vCPUs (AMD EPYC).", "phono3py and FourPhonon, phonon Boltzmann transport with three-phonon scattering and randomly sampled four-phonon processes, after a fit of force constants to given forces (28 atoms, 243 three-phonon q-points): 8.3 min on 16 vCPUs (AMD EPYC).", "Together these used 16 vCPU-hours."]}}